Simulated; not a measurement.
{"subject": "A step of wet etching: the Si–N bond of Si(NH₂)₃–N(SiH₃)₂, attacked in water by F⁻ with NH₄⁺, with 3 further water molecules", "context": "The cluster is a free molecule that stands for one site of silicon nitride, with no lattice to hold it. The etchant is met in ammonium fluoride. Clusters and etchants are crossed systematically, so this needn't be a workable etch, and one step's rate isn't a film's etch rate.", "cluster_smiles": "N[Si:1](N)(N)[N:2]([SiH3])[SiH3]", "etchant_smiles": "[F-:3].[NH4+]", "numbered_atoms": "1 is the centre, 2 leaves it, and 3 or an atom like it attacks. Protons on N, O, S and halogens are free to move, so the names are of the starting forms.", "total_charge": 0, "method": {"search": "A learned potential (OrbMol-v2), with a correction for the solvent that we fitted to DFT, searched at random for the complexes, intermediates and saddles, with protons passing directly or by way of the other molecules. It kept only paths on which the named etchant breaks the named bond, though a water may bind the centre too, and which leave the cluster's other bonds whole. So an attack by another of the molecules, on another bond or on a capping group may be faster. Most of that search ran on a quicker network that we taught to copy the potential, which then refined the lowest. All structures are closed shells, so no path by way of radicals, or of the solid's own electrons and holes, was searched.", "structures_and_vibrations": "B3LYP-D4 in PySCF, in a C-PCM continuum of water with SMD's radii (but at least 2 Å for metals), then converged the lowest candidates, followed each saddle downhill to both its ends by relaxations in short steps, and gave the vibrations, by differences of its forces. Its basis is def2-SVP on H to F, and def2-TZVP on heavier atoms without the main groups' f functions, with diffuse functions on N, chalcogens and halogens. Every structure, vibration and energy here is from DFT or beyond. ", "energies": "Final energies are single points by PySCF, in the def2-TZVPD basis with density fitting, in SMD's continuum of water at 25 °C, with SMD18's radii for Br and I and at least 2 Å for each metal. Elements past Kr have def2's scalar-relativistic core potentials, and there is no other relativity, no spin–orbit coupling and no counterpoise correction. The second continuum is C-PCM, with 1.2 times the van der Waals radii (1.32 Å for H, and at least 2.4 Å for metals) and no surface tensions. The values in a vacuum are on the same structures. There most ions with two or more negative charges don't bind their last electrons, which only the basis holds in. CCSD(T) is a composite estimate of its basis limit in a vacuum, with ωB97M-V's solvation energy added: Hartree–Fock in quadruple zeta, MP2's correlation extrapolated from triple and quadruple zeta (both by PySCF), and Psi4's DLPNO-CCSD(T) less its local MP2 in triple zeta, with its normal cut-offs, but for a tight one on pairs and looser ones on triples. The bases are jun-cc-pV(n+d)Z for H, B to F and Al to Cl, cc-pwCVnZ for the d block, and aug-cc-pwCVnZ less its highest diffuse shell for the heavier p block, with core potentials from Cu on. The d block's outer cores and the heavier p block's d shells are correlated, and other cores are frozen. On 14 small reactions of ours, the local approximation was 0.014 eV (0.6% of their mean size) from canonical CCSD(T) on average, and at most 0.04 eV (3%), and bound every complex a little too weakly.", "charges_and_bond_orders": "Charges, Wiberg's bond orders (both in intrinsic atomic orbitals) and frontier levels are ωB97M-V's in SMD. Atoms are numbered by their lines in that point's own structure, and angles are in degrees.", "free_energies": "A free energy adds to each method's energy the zero-point and thermal terms of a rigid rotor and harmonic oscillator, with Grimme's free-rotor entropy for soft modes, at 1 mol/L. Each state is the lowest arrangement that was found for it, with no symmetry number or entropy of conformers, so values are for one bond. Changes of conformer and of hydrogen bonds, the moves of protons away from an intermediate's centre or within the reactants' and products' complexes, and a metal's uptake of water are all taken to be fast.", "barriers_and_rates": "The barrier is the largest rise in free energy along the path, from the separate reactants, their complex, or any intermediate that is reached before that rise's top. B3LYP-D4, with estimated thermal terms, judges which minima off the path are so reached. But where such a minimum seemed deep enough to raise the barrier, and its way in lay within about 30 kJ/mol of that top, ωB97M-V at 25 °C settles it for all methods. Every method's barrier is along the path that is lowest by ωB97M-V, which needn't be its own lowest. Rates are Eyring's, with no tunnelling or recrossing. The continuum is that of pure water at 25 °C at every temperature, which is a rough stand-in for a hot or concentrated bath, and its own entropy is counted in the energy. Bringing molecules together costs a gas's entropy here, so a barrier from the separate reactants probably grows too fast with temperature, by roughly 15 kJ/mol in 100 K, and these rates give no reliable activation energy."}, "known_errors": "These calculations missed their check against measurements, in every method. On 31 measured rates of molecules in water, ωB97M-V's barriers are 13 kJ/mol (17%) off on average, which is over a hundredfold in rate. It orders 49 of 53 clearly different pairs of molecules' rates rightly, but its differences are about as far off as the measured ones are large. Against 19 etch rates of Si, Ge and their compounds, each taken as one site's barrier, it's 27 kJ/mol (30%) off, and orders only 16 of 21 clear pairs rightly, so it doesn't predict selectivities. Its 22 activation energies are 30 kJ/mol (51%) too low on average. No molecule tested an oxidation, fluoride's attack on Si, or any bond of Si or Ge but Si–O, and nothing tested HfO₂, ZrO₂, a low-k film or any III–V compound but AlN. For Si–N bonds, ωB97M-V's barriers are 38 kJ/mol (40%) too low on average against six etch rates of silicon nitride, and they wrongly make it faster than silica in dilute HF. In our own tests, three new searches in place of the one, with an earlier and less thorough way of following them up, moved 102 barriers by 4 kJ/mol (6%) on average, 13 of them by over 10, and by at most 26. Converging and vibrating the structures again in a triple-zeta basis on every atom moved 21 smaller cases' barriers by 1.2 kJ/mol (1.4%) on average, and by at most 4. The forces leave out the grid's response. Adding it, on a finer grid, moved 34 structures' free energies by 0.3 kJ/mol on average (0.4% of a typical barrier), and by at most 3.", "separate_reactants": {"about": "The zero of every level is the cluster alone at 1 mol/L, and the etchant together with its waters at 1 mol/L, each in the continuum. That leaves out the coming together of F⁻ and NH₄⁺ from a dilute bath, whose free energy is −6 kJ/mol by ωB97M-V at 1 mol/L, from three waters round each. The etchant's waters are arranged as in a further search, for forms with fewer hydrogen bonds, whose softer vibrations lower the free energy. ", "cluster": {"centre": "Si2", "centre's_charge": 1.73, "centre's_neighbours": [{"atoms": "Si2–N5", "group": "N(Si)(Si), which leaves", "length_ang": 1.753, "bond_order": 0.69, "charge": -1.33, "hydrogen_bonds_accepted": 0}, {"atoms": "Si2–N1", "group": "NH₂", "length_ang": 1.714, "bond_order": 0.82, "charge": -1.05, "hydrogen_bonds_accepted": 0, "angle_from_the_leaving_atom": 118}, {"atoms": "Si2–N3", "group": "NH₂", "length_ang": 1.719, "bond_order": 0.8, "charge": -1.04, "hydrogen_bonds_accepted": 0, "angle_from_the_leaving_atom": 104}, {"atoms": "Si2–N4", "group": "NH₂", "length_ang": 1.718, "bond_order": 0.8, "charge": -1.04, "hydrogen_bonds_accepted": 0, "angle_from_the_leaving_atom": 104}], "highest_filled_eV": -9.353, "lowest_empty_eV": 0.843}, "etchant_with_its_waters": {"molecules": "F⁻ + NH₄⁺ + 3 H₂O", "highest_filled_eV": -11.274, "imaginary_modes_counted_as_real_per_cm": ["50i", "33i", "23i", "15i"]}}, "mechanism": "associative: the centre takes a new group, and the bond breaks afterwards", "lowest_path_found": [{"point": "the reactants' complex", "molecules": "Si₃H₁₂N₄ + F⁻ + NH₄⁺ + 3 H₂O", "free_energy_at_25_C_kJ_per_mol": {"ωB97M-V": 35.5, "PBE0-D3(BJ)": 22.5, "r²SCAN-D4": 25.9, "LC-ωPBE-D3(BJ)": 35.2, "ωB97M-V in C-PCM": 34.5}, "energy_without_thermal_terms_by_ωB97M-V_kJ_per_mol": -46.3, "centre": "Si2", "centre's_charge": 1.74, "centre's_neighbours": [{"atoms": "Si2–N5", "group": "N(Si)(Si), which leaves", "length_ang": 1.744, "bond_order": 0.72, "charge": -1.33, "hydrogen_bonds_accepted": 0}, {"atoms": "Si2–N1", "group": "NH₂", "length_ang": 1.733, "bond_order": 0.77, "charge": -1.01, "hydrogen_bonds_accepted": 1, "angle_from_the_leaving_atom": 114}, {"atoms": "Si2–N3", "group": "NH₂", "length_ang": 1.729, "bond_order": 0.78, "charge": -1.01, "hydrogen_bonds_accepted": 1, "angle_from_the_leaving_atom": 111}, {"atoms": "Si2–N4", "group": "NH₂", "length_ang": 1.717, "bond_order": 0.81, "charge": -1.02, "hydrogen_bonds_accepted": 1, "angle_from_the_leaving_atom": 106}]}, {"point": "saddle 1", "what": "Between the two ends of its descents, Si2–O11 forms and H15 moves from O11 to N9.", "unstable_mode_per_cm": "72i", "that_mode_mostly_changes": ["Si2–O11"], "free_energy_at_25_C_kJ_per_mol": {"ωB97M-V": 68.2, "PBE0-D3(BJ)": 64.1, "r²SCAN-D4": 64.6, "LC-ωPBE-D3(BJ)": 68.8, "ωB97M-V in C-PCM": 69.1}, "energy_without_thermal_terms_by_ωB97M-V_kJ_per_mol": -9.6, "centre": "Si2", "centre's_charge": 1.73, "centre's_neighbours": [{"atoms": "Si2–N5", "group": "N(Si)(Si), which leaves", "length_ang": 1.727, "bond_order": 0.74, "charge": -1.33, "hydrogen_bonds_accepted": 0}, {"atoms": "Si2–N1", "group": "NH₂", "length_ang": 1.693, "bond_order": 0.87, "charge": -1.03, "hydrogen_bonds_accepted": 0, "angle_from_the_leaving_atom": 111}, {"atoms": "Si2–N3", "group": "NH₂", "length_ang": 1.718, "bond_order": 0.82, "charge": -1.0, "hydrogen_bonds_accepted": 1, "angle_from_the_leaving_atom": 118}, {"atoms": "Si2–N4", "group": "NH₃", "length_ang": 1.864, "bond_order": 0.55, "charge": -0.79, "hydrogen_bonds_accepted": 0, "angle_from_the_leaving_atom": 103}, {"atoms": "Si2–O11", "group": "OH₂", "length_ang": 2.582, "bond_order": 0.12, "charge": -0.79, "hydrogen_bonds_accepted": 0, "angle_from_the_leaving_atom": 84}]}, {"point": "intermediate 1", "what": "an adduct", "molecules": "Si₃H₁₄N₄O + F⁻ + NH₄⁺ + 2 H₂O", "free_energy_at_25_C_kJ_per_mol": {"ωB97M-V": 18.6, "PBE0-D3(BJ)": 14.4, "r²SCAN-D4": 9.1, "LC-ωPBE-D3(BJ)": 19.5, "ωB97M-V in C-PCM": 15.7}, "energy_without_thermal_terms_by_ωB97M-V_kJ_per_mol": -73.2, "centre": "Si2", "centre's_charge": 1.71, "centre's_neighbours": [{"atoms": "Si2–N5", "group": "N(Si)(Si), which leaves", "length_ang": 1.826, "bond_order": 0.6, "charge": -1.32, "hydrogen_bonds_accepted": 0}, {"atoms": "Si2–N1", "group": "NH₂", "length_ang": 1.761, "bond_order": 0.73, "charge": -1.0, "hydrogen_bonds_accepted": 1, "angle_from_the_leaving_atom": 96}, {"atoms": "Si2–N3", "group": "NH₂", "length_ang": 1.723, "bond_order": 0.82, "charge": -1.03, "hydrogen_bonds_accepted": 0, "angle_from_the_leaving_atom": 96}, {"atoms": "Si2–N4", "group": "NH₃", "length_ang": 2.142, "bond_order": 0.34, "charge": -0.77, "hydrogen_bonds_accepted": 0, "angle_from_the_leaving_atom": 178}, {"atoms": "Si2–O11", "group": "OH", "length_ang": 1.685, "bond_order": 0.66, "charge": -0.89, "hydrogen_bonds_accepted": 1, "angle_from_the_leaving_atom": 93}]}, {"point": "saddle 2", "what": "Between the two ends of its descents, H13 moves from N9 to N1.", "unstable_mode_per_cm": "644i", "that_mode_mostly_changes": ["N1–H13", "N9–H13"], "free_energy_at_25_C_kJ_per_mol": {"ωB97M-V": 32.3, "PBE0-D3(BJ)": 20.0, "r²SCAN-D4": 13.4, "LC-ωPBE-D3(BJ)": 27.5, "ωB97M-V in C-PCM": 29.0}, "energy_without_thermal_terms_by_ωB97M-V_kJ_per_mol": -47.7, "centre": "Si2", "centre's_charge": 1.72, "centre's_neighbours": [{"atoms": "Si2–N5", "group": "N(Si)(Si), which leaves", "length_ang": 1.775, "bond_order": 0.65, "charge": -1.33, "hydrogen_bonds_accepted": 0}, {"atoms": "Si2–N1", "group": "NH₂", "length_ang": 1.843, "bond_order": 0.59, "charge": -0.93, "hydrogen_bonds_accepted": 1, "angle_from_the_leaving_atom": 100}, {"atoms": "Si2–N3", "group": "NH₂", "length_ang": 1.742, "bond_order": 0.77, "charge": -1.0, "hydrogen_bonds_accepted": 1, "angle_from_the_leaving_atom": 118}, {"atoms": "Si2–N4", "group": "NH₃", "length_ang": 2.125, "bond_order": 0.35, "charge": -0.76, "hydrogen_bonds_accepted": 0, "angle_from_the_leaving_atom": 88}, {"atoms": "Si2–O11", "group": "OH", "length_ang": 1.653, "bond_order": 0.77, "charge": -0.94, "hydrogen_bonds_accepted": 0, "angle_from_the_leaving_atom": 113}], "other_changing_bonds": [{"atoms": "N1–H13", "length_ang": 1.43, "bond_order": 0.33}, {"atoms": "N9–H13", "length_ang": 1.202, "bond_order": 0.54}]}, {"point": "intermediate 2", "what": "an adduct", "molecules": "Si₃H₁₅N₄O⁺ + F⁻ + NH₃ + 2 H₂O", "free_energy_at_25_C_kJ_per_mol": {"ωB97M-V": -4.7, "PBE0-D3(BJ)": -9.0, "r²SCAN-D4": -12.4, "LC-ωPBE-D3(BJ)": -6.4, "ωB97M-V in C-PCM": -5.0}, "energy_without_thermal_terms_by_ωB97M-V_kJ_per_mol": -96.2, "centre": "Si2", "centre's_charge": 1.73, "centre's_neighbours": [{"atoms": "Si2–N5", "group": "N(Si)(Si), which leaves", "length_ang": 1.764, "bond_order": 0.66, "charge": -1.34, "hydrogen_bonds_accepted": 0}, {"atoms": "Si2–N1", "group": "NH₃", "length_ang": 2.0, "bond_order": 0.41, "charge": -0.75, "hydrogen_bonds_accepted": 0, "angle_from_the_leaving_atom": 92}, {"atoms": "Si2–N3", "group": "NH₂", "length_ang": 1.715, "bond_order": 0.83, "charge": -1.02, "hydrogen_bonds_accepted": 0, "angle_from_the_leaving_atom": 118}, {"atoms": "Si2–N4", "group": "NH₃", "length_ang": 1.966, "bond_order": 0.45, "charge": -0.76, "hydrogen_bonds_accepted": 0, "angle_from_the_leaving_atom": 93}, {"atoms": "Si2–O11", "group": "OH", "length_ang": 1.647, "bond_order": 0.77, "charge": -0.93, "hydrogen_bonds_accepted": 0, "angle_from_the_leaving_atom": 114}]}, {"point": "saddle 3", "what": "Between the two ends of its descents, Si2–F8 forms.", "unstable_mode_per_cm": "141i", "that_mode_mostly_changes": ["Si2–F8"], "free_energy_at_25_C_kJ_per_mol": {"ωB97M-V": 31.7, "PBE0-D3(BJ)": 36.2, "r²SCAN-D4": 30.7, "LC-ωPBE-D3(BJ)": 35.8, "ωB97M-V in C-PCM": 29.5}, "energy_without_thermal_terms_by_ωB97M-V_kJ_per_mol": -51.4, "centre": "Si2", "centre's_charge": 1.72, "centre's_neighbours": [{"atoms": "Si2–N5", "group": "N(Si)(Si), which leaves", "length_ang": 1.786, "bond_order": 0.64, "charge": -1.33, "hydrogen_bonds_accepted": 0}, {"atoms": "Si2–N1", "group": "NH₃", "length_ang": 1.984, "bond_order": 0.44, "charge": -0.75, "hydrogen_bonds_accepted": 0, "angle_from_the_leaving_atom": 95}, {"atoms": "Si2–N3", "group": "NH₂", "length_ang": 1.759, "bond_order": 0.75, "charge": -1.01, "hydrogen_bonds_accepted": 0, "angle_from_the_leaving_atom": 101}, {"atoms": "Si2–N4", "group": "NH₃", "length_ang": 1.941, "bond_order": 0.47, "charge": -0.76, "hydrogen_bonds_accepted": 0, "angle_from_the_leaving_atom": 96}, {"atoms": "Si2–F8", "group": "F", "length_ang": 2.291, "bond_order": 0.19, "charge": -0.66, "hydrogen_bonds_accepted": 2, "angle_from_the_leaving_atom": 173}, {"atoms": "Si2–O11", "group": "OH", "length_ang": 1.711, "bond_order": 0.65, "charge": -0.92, "hydrogen_bonds_accepted": 0, "angle_from_the_leaving_atom": 97}]}, {"point": "intermediate 3", "what": "an adduct", "molecules": "Si₃H₁₅N₄OF + NH₃ + 2 H₂O", "free_energy_at_25_C_kJ_per_mol": {"ωB97M-V": -7.6, "PBE0-D3(BJ)": -5.4, "r²SCAN-D4": -15.9, "LC-ωPBE-D3(BJ)": -3.7, "ωB97M-V in C-PCM": -11.5}, "energy_without_thermal_terms_by_ωB97M-V_kJ_per_mol": -102.4, "centre": "Si2", "centre's_charge": 1.75, "centre's_neighbours": [{"atoms": "Si2–N5", "group": "N(Si)(Si), which leaves", "length_ang": 1.853, "bond_order": 0.58, "charge": -1.31, "hydrogen_bonds_accepted": 0}, {"atoms": "Si2–N1", "group": "NH₂", "length_ang": 1.836, "bond_order": 0.63, "charge": -0.97, "hydrogen_bonds_accepted": 1, "angle_from_the_leaving_atom": 176}, {"atoms": "Si2–N3", "group": "NH₃", "length_ang": 2.008, "bond_order": 0.42, "charge": -0.74, "hydrogen_bonds_accepted": 0, "angle_from_the_leaving_atom": 88}, {"atoms": "Si2–N4", "group": "NH₃", "length_ang": 1.976, "bond_order": 0.43, "charge": -0.74, "hydrogen_bonds_accepted": 0, "angle_from_the_leaving_atom": 88}, {"atoms": "Si2–F8", "group": "F", "length_ang": 1.739, "bond_order": 0.46, "charge": -0.64, "hydrogen_bonds_accepted": 0, "angle_from_the_leaving_atom": 88}, {"atoms": "Si2–O11", "group": "OH", "length_ang": 1.73, "bond_order": 0.59, "charge": -0.9, "hydrogen_bonds_accepted": 1, "angle_from_the_leaving_atom": 91}]}, {"point": "saddle 4", "what": "Between the two ends of its descents, Si2–N5 breaks.", "unstable_mode_per_cm": "65i", "that_mode_mostly_changes": ["Si2–N5"], "free_energy_at_25_C_kJ_per_mol": {"ωB97M-V": 62.3, "PBE0-D3(BJ)": 59.4, "r²SCAN-D4": 45.8, "LC-ωPBE-D3(BJ)": 71.7, "ωB97M-V in C-PCM": 59.9}, "energy_without_thermal_terms_by_ωB97M-V_kJ_per_mol": -23.5, "centre": "Si2", "centre's_charge": 1.83, "centre's_neighbours": [{"atoms": "Si2–N5", "group": "N(Si)(Si), which leaves", "length_ang": 2.965, "bond_order": 0.09, "charge": -1.37, "hydrogen_bonds_accepted": 1}, {"atoms": "Si2–N1", "group": "NH₃", "length_ang": 1.915, "bond_order": 0.49, "charge": -0.76, "hydrogen_bonds_accepted": 0, "angle_from_the_leaving_atom": 85}, {"atoms": "Si2–N3", "group": "NH₃", "length_ang": 1.942, "bond_order": 0.48, "charge": -0.74, "hydrogen_bonds_accepted": 0, "angle_from_the_leaving_atom": 76}, {"atoms": "Si2–N4", "group": "NH₂", "length_ang": 1.753, "bond_order": 0.72, "charge": -1.02, "hydrogen_bonds_accepted": 1, "angle_from_the_leaving_atom": 171}, {"atoms": "Si2–F8", "group": "F", "length_ang": 1.671, "bond_order": 0.54, "charge": -0.61, "hydrogen_bonds_accepted": 0, "angle_from_the_leaving_atom": 74}, {"atoms": "Si2–O11", "group": "OH", "length_ang": 1.657, "bond_order": 0.74, "charge": -0.95, "hydrogen_bonds_accepted": 0, "angle_from_the_leaving_atom": 81}]}, {"point": "the products' complex", "molecules": "SiH₈N₃OF + Si₂H₇N + NH₃ + 2 H₂O", "free_energy_at_25_C_kJ_per_mol": {"ωB97M-V": -29.8, "PBE0-D3(BJ)": -29.5, "r²SCAN-D4": -40.6, "LC-ωPBE-D3(BJ)": -24.7, "ωB97M-V in C-PCM": -26.5}, "energy_without_thermal_terms_by_ωB97M-V_kJ_per_mol": -104.3, "centre": "Si2", "centre's_charge": 1.8, "centre's_neighbours": [{"atoms": "Si2–N5", "group": "NH(Si)(Si), which leaves", "length_ang": 3.734, "bond_order": 0, "charge": -1.2, "hydrogen_bonds_accepted": 0}, {"atoms": "Si2–N1", "group": "NH₂", "length_ang": 1.719, "bond_order": 0.81, "charge": -1.04, "hydrogen_bonds_accepted": 0}, {"atoms": "Si2–N3", "group": "NH₃", "length_ang": 2.003, "bond_order": 0.41, "charge": -0.76, "hydrogen_bonds_accepted": 0}, {"atoms": "Si2–N4", "group": "NH₃", "length_ang": 1.949, "bond_order": 0.45, "charge": -0.77, "hydrogen_bonds_accepted": 0}, {"atoms": "Si2–F8", "group": "F", "length_ang": 1.663, "bond_order": 0.55, "charge": -0.62, "hydrogen_bonds_accepted": 0}, {"atoms": "Si2–O11", "group": "O", "length_ang": 1.601, "bond_order": 0.9, "charge": -1.06, "hydrogen_bonds_accepted": 3}], "imaginary_modes_counted_as_real_per_cm": ["14i"]}], "another_path": {"mechanism": "associative: the centre takes a new group, and the bond breaks afterwards", "points": ["the reactants' complex", {"point": "saddle 5", "what": "Between the two ends of its descents, Si2–F8 forms.", "unstable_mode_per_cm": "59i", "that_mode_mostly_changes": ["Si2–F8"], "free_energy_at_25_C_kJ_per_mol": {"ωB97M-V": 66.7, "PBE0-D3(BJ)": 65.8, "r²SCAN-D4": 58.6, "LC-ωPBE-D3(BJ)": 71.2, "ωB97M-V in C-PCM": 68.2}, "energy_without_thermal_terms_by_ωB97M-V_kJ_per_mol": -16.8, "centre": "Si2", "centre's_charge": 1.71, "centre's_neighbours": [{"atoms": "Si2–N5", "group": "N(Si)(Si), which leaves", "length_ang": 1.75, "bond_order": 0.71, "charge": -1.32, "hydrogen_bonds_accepted": 0}, {"atoms": "Si2–N1", "group": "NH₂", "length_ang": 1.715, "bond_order": 0.83, "charge": -1.03, "hydrogen_bonds_accepted": 0, "angle_from_the_leaving_atom": 116}, {"atoms": "Si2–N3", "group": "NH₂", "length_ang": 1.769, "bond_order": 0.71, "charge": -1.0, "hydrogen_bonds_accepted": 1, "angle_from_the_leaving_atom": 108}, {"atoms": "Si2–N4", "group": "NH₂", "length_ang": 1.749, "bond_order": 0.74, "charge": -0.99, "hydrogen_bonds_accepted": 1, "angle_from_the_leaving_atom": 115}, {"atoms": "Si2–F8", "group": "F", "length_ang": 2.454, "bond_order": 0.12, "charge": -0.67, "hydrogen_bonds_accepted": 2, "angle_from_the_leaving_atom": 79}]}, {"point": "intermediate 4", "what": "an adduct", "molecules": "Si₃H₁₂N₄F⁻ + NH₄⁺ + 3 H₂O", "free_energy_at_25_C_kJ_per_mol": {"ωB97M-V": 52.7, "PBE0-D3(BJ)": 46.1, "r²SCAN-D4": 41.9, "LC-ωPBE-D3(BJ)": 58.6, "ωB97M-V in C-PCM": 47.9}, "energy_without_thermal_terms_by_ωB97M-V_kJ_per_mol": -38.9, "centre": "Si2", "centre's_charge": 1.72, "centre's_neighbours": [{"atoms": "Si2–N5", "group": "N(Si)(Si), which leaves", "length_ang": 1.785, "bond_order": 0.67, "charge": -1.32, "hydrogen_bonds_accepted": 0}, {"atoms": "Si2–N1", "group": "NH₂", "length_ang": 1.832, "bond_order": 0.62, "charge": -0.99, "hydrogen_bonds_accepted": 1, "angle_from_the_leaving_atom": 99}, {"atoms": "Si2–N3", "group": "NH₂", "length_ang": 1.765, "bond_order": 0.73, "charge": -1.0, "hydrogen_bonds_accepted": 1, "angle_from_the_leaving_atom": 119}, {"atoms": "Si2–N4", "group": "NH₂", "length_ang": 1.763, "bond_order": 0.74, "charge": -0.99, "hydrogen_bonds_accepted": 1, "angle_from_the_leaving_atom": 117}, {"atoms": "Si2–F8", "group": "F", "length_ang": 1.86, "bond_order": 0.36, "charge": -0.62, "hydrogen_bonds_accepted": 1, "angle_from_the_leaving_atom": 86}]}, {"point": "saddle 6", "what": "Between the two ends of its descents, H28 moves from N9 to N5.", "unstable_mode_per_cm": "1153i", "that_mode_mostly_changes": ["N9–H28", "N5–H28"], "free_energy_at_25_C_kJ_per_mol": {"ωB97M-V": 82.3, "PBE0-D3(BJ)": 74.0, "r²SCAN-D4": 69.1, "LC-ωPBE-D3(BJ)": 81.5, "ωB97M-V in C-PCM": 83.9}, "energy_without_thermal_terms_by_ωB97M-V_kJ_per_mol": 6.7, "centre": "Si2", "centre's_charge": 1.73, "centre's_neighbours": [{"atoms": "Si2–N5", "group": "NH(Si)(Si), which leaves", "length_ang": 2.014, "bond_order": 0.43, "charge": -1.21, "hydrogen_bonds_accepted": 0}, {"atoms": "Si2–N1", "group": "NH₂", "length_ang": 1.729, "bond_order": 0.8, "charge": -1.02, "hydrogen_bonds_accepted": 0, "angle_from_the_leaving_atom": 90}, {"atoms": "Si2–N3", "group": "NH₂", "length_ang": 1.759, "bond_order": 0.73, "charge": -0.99, "hydrogen_bonds_accepted": 1, "angle_from_the_leaving_atom": 92}, {"atoms": "Si2–N4", "group": "NH₂", "length_ang": 1.762, "bond_order": 0.71, "charge": -1.0, "hydrogen_bonds_accepted": 1, "angle_from_the_leaving_atom": 90}, {"atoms": "Si2–F8", "group": "F", "length_ang": 1.764, "bond_order": 0.44, "charge": -0.64, "hydrogen_bonds_accepted": 1, "angle_from_the_leaving_atom": 179}], "other_changing_bonds": [{"atoms": "N5–H28", "length_ang": 1.279, "bond_order": 0.45}, {"atoms": "N9–H28", "length_ang": 1.345, "bond_order": 0.4}]}, {"point": "intermediate 5", "what": "an adduct", "molecules": "Si₃H₁₃N₄F + NH₃ + 3 H₂O", "free_energy_at_25_C_kJ_per_mol": {"ωB97M-V": 65.2, "PBE0-D3(BJ)": 65.4, "r²SCAN-D4": 63.3, "LC-ωPBE-D3(BJ)": 68.0, "ωB97M-V in C-PCM": 69.8}, "energy_without_thermal_terms_by_ωB97M-V_kJ_per_mol": -9.7, "centre": "Si2", "centre's_charge": 1.74, "centre's_neighbours": [{"atoms": "Si2–N5", "group": "NH(Si)(Si), which leaves", "length_ang": 2.107, "bond_order": 0.36, "charge": -1.13, "hydrogen_bonds_accepted": 0}, {"atoms": "Si2–N1", "group": "NH₂", "length_ang": 1.725, "bond_order": 0.81, "charge": -1.03, "hydrogen_bonds_accepted": 0, "angle_from_the_leaving_atom": 88}, {"atoms": "Si2–N3", "group": "NH₂", "length_ang": 1.749, "bond_order": 0.75, "charge": -1.0, "hydrogen_bonds_accepted": 1, "angle_from_the_leaving_atom": 90}, {"atoms": "Si2–N4", "group": "NH₂", "length_ang": 1.756, "bond_order": 0.72, "charge": -1.0, "hydrogen_bonds_accepted": 1, "angle_from_the_leaving_atom": 89}, {"atoms": "Si2–F8", "group": "F", "length_ang": 1.731, "bond_order": 0.47, "charge": -0.63, "hydrogen_bonds_accepted": 1, "angle_from_the_leaving_atom": 179}]}, {"point": "saddle 7", "what": "Between the two ends of its descents, Si2–N5 breaks.", "unstable_mode_per_cm": "146i", "that_mode_mostly_changes": ["Si2–N5"], "free_energy_at_25_C_kJ_per_mol": {"ωB97M-V": 65.2, "PBE0-D3(BJ)": 67.2, "r²SCAN-D4": 64.5, "LC-ωPBE-D3(BJ)": 72.9, "ωB97M-V in C-PCM": 66.0}, "energy_without_thermal_terms_by_ωB97M-V_kJ_per_mol": -6.2, "note": "By ωB97M-V, with the thermal terms, it lies under a neighbouring minimum, and so is no barrier from that side.", "centre": "Si2", "centre's_charge": 1.78, "centre's_neighbours": [{"atoms": "Si2–N5", "group": "NH(Si)(Si), which leaves", "length_ang": 2.412, "bond_order": 0.22, "charge": -1.16, "hydrogen_bonds_accepted": 0}, {"atoms": "Si2–N1", "group": "NH₂", "length_ang": 1.714, "bond_order": 0.82, "charge": -1.03, "hydrogen_bonds_accepted": 0, "angle_from_the_leaving_atom": 84}, {"atoms": "Si2–N3", "group": "NH₂", "length_ang": 1.738, "bond_order": 0.76, "charge": -1.0, "hydrogen_bonds_accepted": 1, "angle_from_the_leaving_atom": 86}, {"atoms": "Si2–N4", "group": "NH₂", "length_ang": 1.743, "bond_order": 0.74, "charge": -1.01, "hydrogen_bonds_accepted": 1, "angle_from_the_leaving_atom": 85}, {"atoms": "Si2–F8", "group": "F", "length_ang": 1.686, "bond_order": 0.52, "charge": -0.61, "hydrogen_bonds_accepted": 1, "angle_from_the_leaving_atom": 179}]}, "the products' complex"]}, "other_minima": [{"point": "intermediate 6", "what": "an adduct", "molecules": "Si₃H₁₆N₄OF⁺ + NH₃ + OH⁻ + H₂O", "free_energy_at_25_C_kJ_per_mol": {"ωB97M-V": -4.9, "PBE0-D3(BJ)": -6.0, "r²SCAN-D4": -15.9, "LC-ωPBE-D3(BJ)": -3.2, "ωB97M-V in C-PCM": -4.5}, "energy_without_thermal_terms_by_ωB97M-V_kJ_per_mol": -104.4, "centre": "Si2", "centre's_charge": 1.76, "centre's_neighbours": [{"atoms": "Si2–N5", "group": "N(Si)(Si), which leaves", "length_ang": 1.821, "bond_order": 0.61, "charge": -1.32, "hydrogen_bonds_accepted": 0}, {"atoms": "Si2–N1", "group": "NH₃", "length_ang": 1.971, "bond_order": 0.44, "charge": -0.74, "hydrogen_bonds_accepted": 0, "angle_from_the_leaving_atom": 90}, {"atoms": "Si2–N3", "group": "NH₃", "length_ang": 1.937, "bond_order": 0.48, "charge": -0.77, "hydrogen_bonds_accepted": 0, "angle_from_the_leaving_atom": 93}, {"atoms": "Si2–N4", "group": "NH₃", "length_ang": 1.974, "bond_order": 0.46, "charge": -0.77, "hydrogen_bonds_accepted": 0, "angle_from_the_leaving_atom": 175}, {"atoms": "Si2–F8", "group": "F", "length_ang": 1.723, "bond_order": 0.47, "charge": -0.63, "hydrogen_bonds_accepted": 0, "angle_from_the_leaving_atom": 91}, {"atoms": "Si2–O11", "group": "OH", "length_ang": 1.706, "bond_order": 0.63, "charge": -0.95, "hydrogen_bonds_accepted": 0, "angle_from_the_leaving_atom": 94}]}, {"point": "intermediate 7", "what": "an adduct", "molecules": "Si₃H₁₅N₄OF + NH₃ + 2 H₂O", "free_energy_at_25_C_kJ_per_mol": {"ωB97M-V": -7.3, "PBE0-D3(BJ)": -8.2, "r²SCAN-D4": -19.6, "LC-ωPBE-D3(BJ)": -5.8, "ωB97M-V in C-PCM": -10.1}, "energy_without_thermal_terms_by_ωB97M-V_kJ_per_mol": -98.2, "centre": "Si2", "centre's_charge": 1.75, "centre's_neighbours": [{"atoms": "Si2–N5", "group": "N(Si)(Si), which leaves", "length_ang": 1.824, "bond_order": 0.6, "charge": -1.32, "hydrogen_bonds_accepted": 0}, {"atoms": "Si2–N1", "group": "NH₃", "length_ang": 1.989, "bond_order": 0.43, "charge": -0.75, "hydrogen_bonds_accepted": 0, "angle_from_the_leaving_atom": 93}, {"atoms": "Si2–N3", "group": "NH₃", "length_ang": 1.986, "bond_order": 0.43, "charge": -0.74, "hydrogen_bonds_accepted": 0, "angle_from_the_leaving_atom": 93}, {"atoms": "Si2–N4", "group": "NH₃", "length_ang": 1.984, "bond_order": 0.45, "charge": -0.76, "hydrogen_bonds_accepted": 0, "angle_from_the_leaving_atom": 175}, {"atoms": "Si2–F8", "group": "F", "length_ang": 1.74, "bond_order": 0.46, "charge": -0.64, "hydrogen_bonds_accepted": 0, "angle_from_the_leaving_atom": 90}, {"atoms": "Si2–O11", "group": "O", "length_ang": 1.655, "bond_order": 0.73, "charge": -1.06, "hydrogen_bonds_accepted": 2, "angle_from_the_leaving_atom": 94}]}], "ways_into_side_wells": [{"from": "intermediate 3", "to": "intermediate 7", "point": "saddle 8", "what": "Between the two ends of its descents, H26 moves from N9 to N1 and H31 moves from O11 to N9.", "unstable_mode_per_cm": "33i", "that_mode_mostly_changes": ["N1–H26", "O11–H31"], "free_energy_at_25_C_kJ_per_mol": {"ωB97M-V": 54.3, "PBE0-D3(BJ)": 52.5, "r²SCAN-D4": 37.8, "LC-ωPBE-D3(BJ)": 56.5, "ωB97M-V in C-PCM": 55.6}, "energy_without_thermal_terms_by_ωB97M-V_kJ_per_mol": -38.0, "centre": "Si2", "centre's_charge": 1.72, "centre's_neighbours": [{"atoms": "Si2–N5", "group": "N(Si)(Si), which leaves", "length_ang": 1.843, "bond_order": 0.58, "charge": -1.31, "hydrogen_bonds_accepted": 0}, {"atoms": "Si2–N1", "group": "NH₂", "length_ang": 1.841, "bond_order": 0.64, "charge": -1.0, "hydrogen_bonds_accepted": 1, "angle_from_the_leaving_atom": 96}, {"atoms": "Si2–N3", "group": "NH₃", "length_ang": 2.066, "bond_order": 0.38, "charge": -0.74, "hydrogen_bonds_accepted": 0, "angle_from_the_leaving_atom": 90}, {"atoms": "Si2–N4", "group": "NH₃", "length_ang": 2.034, "bond_order": 0.4, "charge": -0.75, "hydrogen_bonds_accepted": 0, "angle_from_the_leaving_atom": 171}, {"atoms": "Si2–F8", "group": "F", "length_ang": 1.779, "bond_order": 0.43, "charge": -0.65, "hydrogen_bonds_accepted": 0, "angle_from_the_leaving_atom": 89}, {"atoms": "Si2–O11", "group": "O", "length_ang": 1.687, "bond_order": 0.7, "charge": -1.03, "hydrogen_bonds_accepted": 3, "angle_from_the_leaving_atom": 96}], "other_changing_bonds": [{"atoms": "N1–H26", "length_ang": 1.841, "bond_order": 0.12}, {"atoms": "N9–H31", "length_ang": 1.112, "bond_order": 0.64}, {"atoms": "O11–H31", "length_ang": 1.48, "bond_order": 0.22}], "other_imaginary_modes_counted_as_real_per_cm": ["46i"]}], "net_reaction": {"about": "That bond's reaction with the neutral reagent, between separate molecules in the continuum with no explicit water, each at 1 mol/L but for water, which is pure. Against eight measured equilibria, ωB97M-V's net reactions are 28 kJ/mol (109%) too favourable for the four in which HF replaces a borate's OH, and 6 (47%) off on average for the rest. Against the NBS tables (Wagman et al., J. Phys. Chem. Ref. Data 11, Suppl. 2, 1982), ωB97M-V in SMD hydrates a lone HF 14 kJ/mol (43%) too weakly, and a water 4 kJ/mol (16%) too strongly, which by itself makes the side with HF too high.", "smiles": "F + N[Si](N)(N)N([SiH3])[SiH3] >> N[Si](N)(N)F + [SiH3]N[SiH3]", "free_energy_at_25_C_kJ_per_mol": {"ωB97M-V": -86.0, "PBE0-D3(BJ)": -80.4, "r²SCAN-D4": -90.2, "LC-ωPBE-D3(BJ)": -79.3, "CCSD(T)": -84.6, "ωB97M-V in C-PCM": -86.5}, "energy_without_thermal_terms_by_ωB97M-V_kJ_per_mol": -65.7}, "other_saddles_or_held_points": {"about": "These are the structures' own B3LYP-D4 energies, with no thermal terms, above the reactants' complex. None is on the paths above.", "list": [{"between": ["intermediate 6", "intermediate 3"], "is_a_saddle": true, "energy_kJ_per_mol": -7.0, "changing_bonds_ang": ["N–H 1.31", "O–H 1.21"]}, {"between": ["intermediate 3", "an adduct"], "is_a_saddle": true, "energy_kJ_per_mol": 43.8, "changing_bonds_ang": ["N–H 1.12", "O–H 1.46"]}, {"between": ["an adduct", "a side reaction's product"], "is_a_saddle": true, "energy_kJ_per_mol": 61.1, "changing_bonds_ang": ["Si–F 2.60", "Si–O 2.92"]}, {"between": ["the products' complex", "a side reaction's product"], "is_a_saddle": true, "energy_kJ_per_mol": 76.3, "changing_bonds_ang": ["Si–N 2.62", "N–Si 3.02"]}, {"between": ["the products' complex", "intermediate 6"], "is_a_saddle": true, "energy_kJ_per_mol": 79.4, "changing_bonds_ang": ["Si–N 2.68", "O–H 1.03", "O–H 1.52"]}]}, "starts_in_the_search": 9187, "series": ["Si–N(SiH₃)₂, with NH₂ or OH on the centre, in which what changes is the number of OH groups on the centre", "Si–N(SiH₃)₂, with NH₂ or F on the centre, in which what changes is the number of F groups on the centre", "Si(NH₂)₃ bound to N, in which what changes is the group that leaves", "Si(NH₂)₃ bound to SiH₃ through a bridge, in which what changes is the bridge", "Si(NH₂)₃–N(SiH₃)₂ with each etchant"], "structures_ang": {"the separate cluster": ["N 1.807 -1.118 0.863", "Si 0.476 -0.040 0.820", "N 1.180 1.517 1.002", "N -0.638 -0.689 1.956", "N -0.447 0.081 -0.665", "Si -1.771 -1.019 -0.920", "Si 0.114 1.170 -1.901", "H 1.645 -2.122 0.871", "H 2.655 -0.896 0.346", "H 0.599 2.352 0.958", "H 1.931 1.647 1.678", "H -1.552 -0.261 2.090", "H -0.289 -1.055 2.839", "H -2.937 -0.713 -0.053", "H -2.219 -0.906 -2.331", "H -1.373 -2.428 -0.673", "H -0.627 0.890 -3.157", "H -0.118 2.595 -1.552", "H 1.563 0.993 -2.170"], "the reactants' complex": ["N -0.811 -1.307 0.555", "Si -0.749 -0.031 -0.617", "N -1.696 1.238 0.077", "N 0.894 0.414 -0.833", "N -1.348 -0.489 -2.189", "Si -0.602 -1.785 -3.082", "Si -2.710 0.343 -2.886", "F 3.039 -0.400 2.416", "N 0.470 -0.483 3.031", "O 2.725 -1.668 0.102", "O -0.159 2.287 2.327", "O 2.451 1.914 1.437", "H -1.748 -1.595 0.844", "H -0.282 -2.148 0.317", "H -1.789 2.111 -0.442", "H -2.596 1.001 0.495", "H 1.160 0.775 -1.749", "H 1.360 0.965 -0.107", "H -1.625 -2.737 -3.586", "H 0.330 -2.506 -2.182", "H 0.163 -1.282 -4.253", "H -3.951 0.149 -2.096", "H -2.919 -0.217 -4.246", "H -2.464 1.802 -3.007", "H 1.518 -0.509 2.870", "H 0.211 -1.007 3.871", "H 0.172 0.505 3.111", "H -0.013 -0.875 2.183", "H 2.094 -1.057 -0.340", "H 2.883 -1.234 0.978", "H 0.769 2.267 1.999", "H -0.698 1.953 1.570", "H 2.763 1.050 1.838", "H 3.158 2.556 1.597"], "saddle 1": ["N 0.386 1.737 -0.348", "Si -0.186 0.211 0.110", "N -1.073 -0.823 -0.936", "N -1.629 0.773 1.148", "N 0.863 -0.524 1.267", "Si 2.082 0.492 2.001", "Si 0.763 -2.181 1.793", "F -3.305 2.299 -0.219", "N 2.011 -3.140 -1.534", "O -2.781 1.007 -2.468", "O 1.675 -0.423 -1.564", "O -1.534 4.181 -0.353", "H 1.160 1.833 -0.997", "H -0.215 2.565 -0.332", "H 1.808 -1.422 -1.567", "H -1.853 -1.343 -0.531", "H -2.148 -0.015 1.552", "H -1.315 1.339 1.944", "H 1.490 1.666 2.685", "H 3.101 0.958 1.031", "H 2.762 -0.351 3.021", "H -0.311 -2.873 1.045", "H 0.457 -2.257 3.245", "H 2.047 -2.892 1.572", "H 2.392 -3.495 -2.415", "H 2.649 -3.446 -0.796", "H -2.333 1.366 0.611", "H 1.128 -3.632 -1.379", "H -2.162 0.346 -2.085", "H -3.039 1.540 -1.673", "H 1.455 -0.198 -2.481", "H -0.553 -1.429 -1.566", "H -1.533 4.634 0.503", "H -2.258 3.497 -0.284"], "intermediate 1": ["N -1.921 -0.411 -0.289", "Si -0.295 -0.679 0.331", "N 0.071 -1.768 1.615", "N -0.901 0.667 1.884", "N 0.252 -1.775 -1.024", "Si -0.240 -3.424 -1.063", "Si 1.213 -1.068 -2.269", "F -0.050 2.964 0.175", "N -1.749 2.108 -1.639", "O 2.994 0.723 1.537", "O 0.808 0.524 -0.085", "O 1.747 3.251 2.114", "H -2.245 -1.097 -0.969", "H -2.677 -0.221 0.368", "H 1.062 3.199 1.402", "H -0.070 -1.573 2.601", "H -0.148 0.790 2.564", "H -1.087 1.599 1.499", "H -0.134 -3.981 -2.437", "H -1.652 -3.577 -0.618", "H 0.577 -4.306 -0.180", "H 1.362 -2.075 -3.360", "H 2.599 -0.710 -1.867", "H 0.594 0.131 -2.897", "H -2.639 2.610 -1.716", "H -1.091 2.607 -0.974", "H -1.729 0.374 2.409", "H -1.902 1.138 -1.235", "H 2.231 0.553 0.929", "H 2.891 0.072 2.247", "H 0.527 1.474 0.020", "H 0.686 -2.565 1.477", "H 2.241 2.411 2.018", "H -1.323 2.035 -2.568"], "saddle 2": ["N -0.687 0.604 -1.834", "Si 0.181 0.422 -0.219", "N -1.199 1.024 0.656", "N 0.950 0.046 1.727", "N 1.543 1.532 -0.468", "Si 1.310 3.198 -0.077", "Si 2.998 0.893 -1.148", "F 1.469 -2.804 1.097", "N -2.611 -1.188 -1.809", "O -0.728 -3.062 2.346", "O 0.547 -1.152 -0.569", "O -2.649 -1.441 1.159", "H -1.758 -0.343 -1.867", "H -1.030 1.550 -2.018", "H -1.913 1.543 0.148", "H -1.126 1.377 1.607", "H 1.104 0.909 2.254", "H 1.848 -0.441 1.683", "H 2.515 3.974 -0.459", "H 0.136 3.772 -0.787", "H 1.071 3.396 1.379", "H 3.598 -0.158 -0.284", "H 3.989 1.986 -1.306", "H 2.766 0.279 -2.483", "H -2.339 -2.014 -2.351", "H -0.080 0.367 -2.621", "H 0.338 -0.548 2.293", "H -3.504 -0.846 -2.172", "H 0.155 -3.003 1.857", "H -0.955 -4.003 2.358", "H -2.733 -1.462 -0.819", "H -1.979 -2.046 1.557", "H -2.174 -0.581 1.061", "H 0.947 -1.780 0.110"], "intermediate 2": ["N -0.064 0.454 -2.559", "Si -0.068 0.379 -0.560", "N -1.690 0.934 -0.605", "N -0.217 0.206 1.393", "N 1.217 1.582 -0.456", "Si 0.752 3.241 -0.260", "Si 2.865 1.064 -0.614", "F 0.844 -2.810 1.179", "N -2.971 -2.149 -0.497", "O -1.667 -2.411 1.956", "O 0.485 -1.164 -0.730", "O 2.077 -1.238 2.812", "H -0.749 -0.188 -2.970", "H -0.266 1.385 -2.936", "H -2.156 1.260 -1.446", "H -2.241 1.131 0.225", "H -0.516 1.079 1.837", "H 0.674 -0.055 1.841", "H 1.969 4.073 -0.098", "H -0.011 3.748 -1.431", "H -0.108 3.419 0.940", "H 3.103 0.411 -1.929", "H 3.244 0.089 0.438", "H 3.756 2.244 -0.510", "H -2.579 -2.747 -1.229", "H 0.846 0.178 -2.936", "H -0.889 -0.525 1.675", "H -2.752 -1.181 -0.752", "H -0.743 -2.653 1.698", "H -2.166 -2.369 1.092", "H -3.987 -2.256 -0.543", "H 1.753 -1.433 3.703", "H 1.634 -1.914 2.223", "H 0.624 -1.783 0.049"], "saddle 3": ["N -0.195 -0.687 -2.299", "Si 0.119 -0.398 -0.362", "N -1.212 0.751 -0.383", "N 0.146 -0.341 1.579", "N 1.518 0.686 -0.601", "Si 1.171 2.311 -1.086", "Si 3.131 0.108 -0.383", "F -1.498 -1.993 -0.066", "N 0.191 2.356 2.730", "O -2.636 -1.730 2.241", "O 1.003 -1.863 -0.345", "O -2.649 -2.577 -2.299", "H -0.981 -1.325 -2.487", "H -0.389 0.179 -2.809", "H -1.673 0.970 0.497", "H -1.928 0.657 -1.099", "H -0.657 -0.830 1.992", "H 0.144 0.633 1.970", "H 2.469 2.963 -1.423", "H 0.345 2.385 -2.320", "H 0.539 3.165 -0.052", "H 3.317 -0.566 0.929", "H 4.073 1.258 -0.414", "H 3.577 -0.841 -1.439", "H 1.095 2.791 2.530", "H 0.636 -1.104 -2.724", "H 0.984 -0.800 1.941", "H 0.063 2.399 3.743", "H -2.263 -1.896 1.333", "H -2.584 -2.583 2.695", "H -0.518 2.966 2.317", "H -3.459 -2.052 -2.375", "H -2.297 -2.384 -1.387", "H 0.416 -2.607 -0.146"], "intermediate 3": ["N 0.727 -0.600 -1.742", "Si -0.020 -0.665 -0.067", "N 1.787 -0.891 0.780", "N -1.854 -0.574 -0.798", "N -0.759 -0.848 1.623", "Si -0.977 0.597 2.532", "Si -1.175 -2.407 2.214", "F -0.105 -2.393 -0.241", "N 2.477 2.317 0.038", "O -0.920 0.288 -3.656", "O 0.011 1.057 0.099", "O -1.145 2.513 -1.913", "H 1.155 -1.483 -2.025", "H -0.245 -0.093 -2.979", "H 2.570 -0.677 0.157", "H 1.911 -1.860 1.085", "H -2.374 0.205 -0.386", "H -1.898 -0.454 -1.813", "H -1.532 0.218 3.867", "H 0.276 1.340 2.838", "H -1.964 1.560 1.970", "H -1.759 -2.284 3.580", "H -0.018 -3.337 2.352", "H -2.205 -3.108 1.396", "H 2.968 2.281 0.935", "H 1.457 0.110 -1.815", "H -2.377 -1.425 -0.576", "H 2.377 3.307 -0.198", "H 0.910 1.492 0.082", "H -0.745 2.018 -1.153", "H 3.111 1.916 -0.657", "H 1.897 -0.307 1.613", "H -1.112 1.855 -2.640", "H -0.451 0.330 -4.502"], "saddle 4": ["N -2.064 0.276 -1.449", "Si -0.306 -0.363 -1.034", "N 1.194 -1.035 0.000", "N 0.304 -0.756 -2.630", "N -1.185 -0.110 1.787", "Si -1.492 -1.657 2.375", "Si -0.277 1.105 2.510", "F -1.056 -1.805 -0.644", "N 2.738 1.913 -0.321", "O 3.077 -0.951 -2.397", "O 0.141 1.210 -0.769", "O -3.507 0.907 0.962", "H -2.616 0.548 -0.610", "H -2.017 1.106 -2.047", "H 1.305 -0.532 0.887", "H 2.076 -0.944 -0.524", "H 0.224 -0.001 -3.312", "H 2.094 -0.934 -2.580", "H -1.705 -1.721 3.863", "H -2.728 -2.249 1.783", "H -0.408 -2.665 2.127", "H -0.362 1.150 4.010", "H -0.679 2.467 2.050", "H 1.200 1.017 2.240", "H 2.783 2.826 0.137", "H -2.616 -0.428 -1.947", "H -0.074 -1.604 -3.055", "H 3.257 1.999 -1.198", "H 1.103 1.432 -0.572", "H -2.625 0.545 1.347", "H 3.266 1.266 0.269", "H 1.090 -2.026 0.233", "H -3.501 1.856 1.159", "H 3.363 -1.841 -2.649"], "the products' complex": ["N 0.293 2.147 -1.049", "Si -0.954 1.664 0.031", "N -2.192 1.534 -1.538", "N 0.202 2.070 1.546", "N 0.554 -1.672 -0.704", "Si 1.203 -1.158 -2.211", "Si 0.875 -3.088 0.216", "F -1.977 2.857 0.574", "N 2.593 0.390 1.333", "O -0.657 -0.922 2.804", "O -1.292 0.177 0.519", "O -3.032 -1.525 -0.439", "H 1.258 2.261 -0.756", "H 0.223 2.071 -2.059", "H -1.904 0.801 -2.192", "H -3.135 1.286 -1.228", "H 0.500 3.049 1.586", "H -0.276 1.874 2.429", "H 0.155 -0.504 -3.036", "H 1.720 -2.349 -2.934", "H 2.333 -0.195 -2.089", "H -0.381 -3.714 0.705", "H 1.723 -2.828 1.415", "H 1.601 -4.056 -0.645", "H 2.403 -0.573 1.620", "H -0.080 -0.987 -0.247", "H 1.069 1.478 1.530", "H 3.421 0.692 1.850", "H -2.385 -0.842 -0.072", "H -0.874 -0.477 1.924", "H 2.859 0.350 0.347", "H -2.277 2.402 -2.076", "H -3.878 -1.320 -0.017", "H 0.309 -0.892 2.863"], "saddle 5": ["N 0.593 -1.652 -0.272", "Si -0.456 -0.295 -0.257", "N -1.867 -1.020 0.528", "N -0.112 0.954 0.918", "N -0.964 0.299 -1.822", "Si 0.101 0.339 -3.197", "Si -2.594 0.857 -2.016", "F 1.649 0.632 -1.112", "N -0.634 -2.159 2.833", "O 1.742 3.212 -0.964", "O 3.438 0.170 0.772", "O 1.449 -0.199 2.845", "H 0.175 -2.579 -0.248", "H 1.429 -1.634 -0.846", "H -2.332 -1.770 0.016", "H -2.589 -0.387 0.875", "H -0.939 1.311 1.399", "H 0.419 1.748 0.564", "H 1.036 -0.806 -3.261", "H -0.795 0.187 -4.387", "H 0.809 1.621 -3.429", "H -3.560 -0.239 -2.299", "H -2.658 1.816 -3.148", "H -3.055 1.556 -0.790", "H 0.179 -1.526 3.000", "H -1.234 -2.183 3.663", "H -0.297 -3.106 2.634", "H -1.176 -1.784 1.992", "H 1.729 2.217 -1.048", "H 2.457 3.397 -0.339", "H 2.773 0.329 0.052", "H 2.887 0.009 1.563", "H 1.518 0.392 3.610", "H 0.878 0.294 2.171"], "intermediate 4": ["N -0.382 -1.618 -1.022", "Si -0.220 0.134 -0.508", "N -1.310 -0.107 0.858", "N 1.532 0.004 -0.353", "N -0.850 0.927 -1.978", "Si -1.878 0.060 -3.062", "Si -0.456 2.591 -2.268", "F 0.015 1.848 0.173", "N 0.238 -1.545 2.771", "O 0.795 -3.381 0.696", "O 2.477 0.145 2.299", "O 0.910 2.469 2.600", "H -1.330 -1.991 -1.081", "H 0.080 -1.852 -1.902", "H -2.039 -0.810 0.734", "H -1.726 0.733 1.255", "H 2.054 0.851 -0.570", "H 1.966 -0.783 -0.833", "H -2.942 -0.688 -2.344", "H -2.558 1.026 -3.964", "H -1.162 -0.915 -3.930", "H -1.250 3.580 -1.492", "H -0.756 2.875 -3.702", "H 0.987 2.889 -2.093", "H 1.119 -1.000 2.871", "H -0.165 -1.774 3.682", "H 0.442 -2.404 2.218", "H -0.422 -0.959 2.180", "H 0.350 -2.736 0.046", "H 0.320 -4.219 0.589", "H 2.180 0.028 1.352", "H 2.062 1.001 2.545", "H 1.352 3.329 2.543", "H 0.567 2.294 1.691"], "saddle 6": ["N -0.241 -1.332 1.839", "Si 0.044 0.124 0.951", "N -1.009 1.528 1.070", "N 1.455 0.311 -0.087", "N -1.014 -0.608 -0.599", "Si -2.648 -1.166 -0.198", "Si -0.166 -1.789 -1.616", "F 0.977 0.749 2.310", "N -1.356 1.424 -2.222", "O 3.280 -1.769 0.341", "O 3.259 -0.693 2.958", "O 0.077 3.527 -0.539", "H -0.478 -2.221 1.412", "H 0.232 -1.474 2.727", "H -1.967 1.472 0.731", "H -1.029 1.952 1.996", "H 1.311 0.538 -1.069", "H 2.134 0.978 0.280", "H -3.238 -0.338 0.874", "H -3.492 -1.045 -1.414", "H -2.626 -2.589 0.217", "H -1.185 -2.541 -2.393", "H 0.608 -2.753 -0.808", "H 0.716 -1.079 -2.569", "H -0.846 2.247 -1.874", "H -1.022 1.212 -3.166", "H -2.345 1.675 -2.294", "H -1.182 0.388 -1.383", "H 2.609 -1.071 0.094", "H 4.075 -1.542 -0.164", "H 3.375 -1.132 2.087", "H 2.460 -0.145 2.822", "H -0.465 4.319 -0.405", "H -0.303 2.846 0.090"], "intermediate 5": ["N -0.201 -1.409 1.786", "Si 0.047 0.120 1.028", "N -1.077 1.453 1.176", "N 1.402 0.383 -0.056", "N -1.062 -0.610 -0.608", "Si -2.669 -1.267 -0.163", "Si -0.181 -1.706 -1.720", "F 0.949 0.698 2.388", "N -1.539 1.638 -2.274", "O 3.263 -1.694 0.246", "O 3.329 -0.709 2.899", "O 0.071 3.721 -0.047", "H -0.349 -2.276 1.281", "H 0.278 -1.591 2.664", "H -2.004 1.409 0.762", "H -1.166 1.824 2.121", "H 1.208 0.660 -1.017", "H 2.078 1.050 0.317", "H -3.228 -0.540 0.991", "H -3.561 -1.106 -1.335", "H -2.505 -2.706 0.138", "H -1.185 -2.414 -2.553", "H 0.580 -2.695 -0.934", "H 0.695 -0.899 -2.591", "H -2.191 2.305 -1.855", "H -0.672 2.150 -2.450", "H -1.923 1.382 -3.186", "H -1.248 0.266 -1.199", "H 2.584 -0.995 0.034", "H 4.044 -1.451 -0.273", "H 3.408 -1.109 2.005", "H 2.515 -0.175 2.831", "H -0.322 2.899 0.356", "H 0.633 3.392 -0.764"], "saddle 7": ["N -0.088 -1.450 1.746", "Si 0.132 0.131 1.123", "N -1.118 1.336 1.201", "N 1.403 0.450 -0.026", "N -1.061 -0.745 -0.781", "Si -2.619 -1.444 -0.325", "Si -0.073 -1.765 -1.836", "F 0.970 0.712 2.466", "N -1.487 1.689 -2.258", "O 3.343 -1.562 0.256", "O 3.448 -0.696 2.935", "O -0.123 3.663 -0.048", "H -0.199 -2.275 1.167", "H 0.407 -1.684 2.604", "H -1.997 1.199 0.711", "H -1.332 1.640 2.152", "H 1.146 0.679 -0.984", "H 2.037 1.182 0.299", "H -3.225 -0.688 0.792", "H -3.546 -1.410 -1.484", "H -2.393 -2.855 0.066", "H -0.942 -2.523 -2.775", "H 0.682 -2.737 -1.016", "H 0.842 -0.906 -2.616", "H -1.036 2.458 -1.753", "H -1.091 1.672 -3.200", "H -2.474 1.938 -2.360", "H -1.236 0.161 -1.310", "H 2.646 -0.879 0.049", "H 4.116 -1.295 -0.264", "H 3.499 -1.046 2.017", "H 2.635 -0.161 2.928", "H -0.784 4.353 0.106", "H -0.483 2.859 0.417"], "intermediate 6": ["N -2.751 -0.091 -0.951", "Si -0.909 -0.493 -0.376", "N 0.892 -1.033 0.089", "N -0.505 -0.929 -2.259", "N -1.374 -0.205 1.361", "Si -2.006 -1.499 2.307", "Si -1.095 1.373 2.001", "F -1.384 -2.145 -0.264", "N 3.302 1.834 0.895", "O 2.246 -0.900 -2.300", "O -0.475 1.132 -0.661", "O 2.066 1.628 -1.614", "H -3.419 -0.753 -0.545", "H -3.019 0.839 -0.618", "H 1.296 -0.379 0.764", "H 1.550 -1.074 -0.735", "H -0.822 -0.191 -2.894", "H 0.527 -1.031 -2.428", "H -2.307 -1.006 3.679", "H -3.281 -2.052 1.772", "H -1.062 -2.639 2.469", "H -1.485 1.362 3.441", "H -1.910 2.447 1.373", "H 0.330 1.798 1.977", "H 2.562 1.961 1.590", "H -2.920 -0.094 -1.962", "H -0.948 -1.799 -2.566", "H 3.965 2.601 1.027", "H 0.430 1.321 -1.010", "H 2.247 0.684 -1.921", "H 3.795 0.974 1.148", "H 0.897 -1.952 0.537", "H 2.544 1.713 -0.744", "H 3.024 -1.403 -2.578"], "intermediate 7": ["N -2.379 0.061 -0.417", "Si -0.532 -0.410 0.150", "N 1.216 -1.234 0.609", "N -0.328 -1.217 -1.651", "N -0.791 0.205 1.846", "Si -1.464 -0.764 3.090", "Si -0.325 1.859 1.999", "F -1.204 -1.952 0.595", "N 2.507 -1.155 -2.462", "O -1.145 2.311 -2.169", "O 0.122 1.014 -0.382", "O 2.644 1.317 -0.517", "H -2.929 -0.730 -0.761", "H -2.893 0.453 0.376", "H 1.261 -1.417 1.614", "H 1.985 -0.593 0.386", "H -0.814 -0.662 -2.361", "H 0.673 -1.242 -1.959", "H -1.536 0.008 4.362", "H -2.853 -1.227 2.807", "H -0.657 -1.982 3.389", "H -0.629 2.233 3.423", "H -1.113 2.847 1.214", "H 1.124 2.166 1.873", "H 2.861 -0.342 -1.950", "H -2.368 0.781 -1.149", "H -0.694 -2.171 -1.721", "H 2.675 -0.982 -3.455", "H 1.615 1.229 -0.458", "H -0.592 1.794 -1.465", "H 3.094 -1.951 -2.202", "H 1.414 -2.124 0.144", "H 2.888 1.889 0.224", "H -0.831 1.988 -3.025"], "saddle 8": ["N 1.669 -0.451 1.243", "Si -0.088 -0.425 0.690", "N -2.101 -0.706 0.321", "N 0.037 -2.436 0.413", "N -0.404 1.338 1.126", "Si -0.838 1.742 2.738", "Si -0.231 2.498 -0.125", "F -0.644 -0.895 2.314", "N 2.647 0.230 -1.254", "O -1.740 0.091 -2.716", "O 0.141 -0.174 -0.963", "O 0.600 -2.202 -2.619", "H 1.824 0.261 1.958", "H 1.957 -1.328 1.678", "H -2.314 -0.686 -0.680", "H -2.619 0.065 0.748", "H 0.959 -2.695 0.055", "H -0.636 -2.797 -0.268", "H -0.930 3.226 2.866", "H 0.151 1.314 3.766", "H -2.171 1.228 3.164", "H -1.230 2.402 -1.224", "H -0.442 3.857 0.459", "H 1.115 2.560 -0.754", "H 2.993 1.173 -1.438", "H 2.692 -0.014 -0.225", "H -0.106 -2.953 1.283", "H 3.148 -0.450 -1.828", "H -0.995 0.044 -2.019", "H -2.067 1.000 -2.663", "H 1.541 0.138 -1.330", "H -2.493 -1.567 0.710", "H 0.407 -1.447 -1.981", "H 0.167 -1.941 -3.444"]}, "run_times": ["search by a learned potential (OrbMol-v2) plus a model of solvation (34 atoms): 954 s on 32 vCPUs (AMD EPYC).", "convergence of saddles, with the descents to their ends, by B3LYP-D4 in C-PCM water, in PySCF, 18 runs (34 atoms): 151 to 3,484 s each on 16 vCPUs (AMD EPYC, Intel Xeon).", "relaxation of the lowest candidates by B3LYP-D4 in C-PCM water, in PySCF, 10 runs (34 atoms): 51 to 1,031 s each on 16 vCPUs (AMD EPYC, Intel Xeon).", "vibrations by B3LYP-D4 in C-PCM water, in PySCF, 17 runs (34 atoms): 823 to 1,361 s each on 32 vCPUs (AMD EPYC, Intel Xeon).", "def2-TZVPD single points in PySCF, in four functionals in SMD water, and in ωB97M-V also in C-PCM and a vacuum, 20 runs (34 atoms): 619 to 1,237 s each on 8 vCPUs (AMD EPYC, Intel Xeon).", "search by a learned potential (OrbMol-v2) plus a model of solvation, 4 runs (11 to 19 atoms): 122 to 397 s each on 16 vCPUs (AMD EPYC).", "relaxation of the lowest candidates by B3LYP-D4 in C-PCM water, in PySCF (19 atoms): 196 s on 8 vCPUs (AMD EPYC).", "vibrations by B3LYP-D4 in C-PCM water, in PySCF (19 atoms): 234 s on 16 vCPUs (AMD EPYC).", "relaxation of the lowest candidates by B3LYP-D4 in C-PCM water, in PySCF, 8 runs (2 to 15 atoms): 12 to 224 s each on 4 vCPUs (AMD EPYC, Intel Xeon).", "vibrations by B3LYP-D4 in C-PCM water, in PySCF, 4 runs (2 to 15 atoms): 7 to 250 s each on 4 vCPUs (AMD EPYC).", "search by a learned potential (OrbMol-v2) plus a model of solvation, 2 runs (2 to 10 atoms): 11 to 133 s each on 4 vCPUs (AMD EPYC).", "def2-TZVPD single points in PySCF, in four functionals in SMD water, and in ωB97M-V also in C-PCM and a vacuum, 5 runs (2 to 19 atoms): 11 to 182 s each on 4 vCPUs (AMD EPYC)."]}